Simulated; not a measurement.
{"formula": "BaMgS2", "space_group": "Pmmn", "property": "Seebeck coefficient against doping and temperature", "of": {"carriers": "holes"}, "method": {"name": "Boltzmann equation at a constant relaxation time, on r²SCAN's bands with spin–orbit coupling and without rVV10", "program": "The DFT code and BoltzTraP2 26.3.1", "known_error": "In our only tests with gaps over 1 eV in r²SCAN, on three oxides and TiCoSb, whose gaps reach 2.2 eV, it fell short of all 14 measured coefficients, typically by a third. Our checks add no k-points between the lines that a note describes, so a value can occasionally be off by several times what they show, above all where many bands cross near an edge, as in a supercell."}, "notes": ["Each mass is that of one parabolic band with as many holes and the same conductivity or Seebeck coefficient.", "The values without an axis are for grains of all orientations side by side.", "While one sign of carrier conducts, the coefficient depends on how the relaxation time changes with energy, and not on its length. The second set of values has scattering in proportion to the density of states, which in doped crystals missed measurements by more, nearly always falling short, and sometimes had the wrong sign.", "Doping only moves the Fermi level in the static crystal's bands, which is crude at 10²¹ per cm³. Phonon drag and polarons are left out, and whether the crystal can be so doped or so heated isn't calculated.", "The remaining notes are on the crystal's structure and ground state.", "The gap in r²SCAN+rVV10 is typically 20 to 30% too narrow, by our tests."], "caution": "Some of these results are doubtful; see the notes after them.", "structure": {"origin_choice": 2, "cell": {"a": 4.22, "b": 5.037, "c": 9.474}, "sites": [["Ba", "2a", 0.25, 0.25, 0.1738], ["Mg", "2a", 0.25, 0.25, 0.5869], ["S", "2a", 0.25, 0.25, 0.8474], ["S", "2b", 0.25, 0.75, 0.5609]], "relaxed_in": "r²SCAN+rVV10", "starting_structure": "a calculated one from the Open Quantum Materials Database"}, "values": {"net_doping_per_cm3": [1e+18, 1e+19, 1e+20, 1e+21], "seebeck_coefficient_microvolt_per_K": {"300 K": [485, 295, 161, 106], "600 K": [693, 496, 315, 176], "900 K": [790, 592, 398, 221]}, "seebeck_coefficient_with_scattering_by_density_of_states_microvolt_per_K": {"300 K": [395, 202, 43, 3], "600 K": [528, 331, 147, 35], "900 K": [626, 428, 236, 84]}, "seebeck_coefficient_by_axis_microvolt_per_K": {"a": {"300 K": [518, 329, 193, 98], "600 K": [711, 514, 327, 170], "900 K": [791, 593, 398, 215]}, "b": {"300 K": [472, 281, 143, 103], "600 K": [678, 482, 305, 182], "900 K": [792, 594, 401, 231]}, "c": {"300 K": [473, 281, 145, 129], "600 K": [690, 494, 316, 178], "900 K": [783, 585, 391, 211]}}, "conductivity_over_relaxation_time_1e18_per_ohm_m_s": {"300 K": [0.032, 0.32, 2.6, 20], "600 K": [0.022, 0.22, 2.1, 17], "900 K": [0.017, 0.16, 1.6, 15]}, "conductivity_over_relaxation_time_by_axis_1e18_per_ohm_m_s": {"a": {"300 K": [0.029, 0.28, 2.8, 25], "600 K": [0.025, 0.24, 2.4, 21], "900 K": [0.019, 0.19, 1.9, 17]}, "b": {"300 K": [0.048, 0.47, 3.6, 22], "600 K": [0.028, 0.28, 2.6, 20], "900 K": [0.021, 0.21, 2.0, 18]}, "c": {"300 K": [0.02, 0.2, 1.5, 12], "600 K": [0.013, 0.12, 1.2, 10], "900 K": [0.0094, 0.094, 0.92, 8.3]}}, "fermi_level_below_the_valence_band_top_eV": {"300 K": [-0.08, -0.01, 0.07, 0.19], "600 K": [-0.24, -0.13, 0.0, 0.15], "900 K": [-0.46, -0.28, -0.1, 0.09]}, "conductivity_mass_in_electron_masses": {"300 K": [0.87, 0.89, 1.1, 1.4], "600 K": [1.3, 1.3, 1.4, 1.7], "900 K": [1.7, 1.7, 1.7, 1.9]}, "seebeck_mass_in_electron_masses": {"300 K": [0.94, 0.98, 1.5, 3.9], "600 K": [2.3, 2.4, 2.7, 3.9], "900 K": [3.3, 3.3, 3.4, 3.8]}, "highest_power_factor_over_relaxation_time_1e10_W_per_m_K2_s": {"300 K": 22, "600 K": 53, "900 K": 71}, "doping_at_that_power_factor_per_cm3": {"300 K": 1e+21, "600 K": 1e+21, "900 K": 1e+21}, "seebeck_coefficient_at_that_power_factor_microvolt_per_K": {"300 K": 106, "600 K": 176, "900 K": 221}, "gap_of_these_bands_eV": 2.68}, "ground_state": {"method": "r²SCAN+rVV10", "program": "dft", "energy_above_hull_meV_per_atom": 18, "magnetic_order": "none"}, "notes_on_the_results": {"notes": ["The bands have a gap of 2.68 eV, against a gap of 2.68 eV without spin–orbit coupling.", "Within 0.3 eV of their top, the valence bands have maxima at Γ (one valley), at Γ (one valley, 0.13 eV lower), at the zone-boundary point k = (0.5, 0.5, 0) (one valley, shared by 2 bands, 0.17 eV lower) and at Γ (one valley, 0.26 eV lower). Here k is in the reciprocal axes of the conventional cell. Valleys with a barrier of under 15 meV between them count as one. Where two bands cross, the interpolation can make the crossing look like a valley.", "The sums count the calculated bands' states within 1.2 eV of the band edges, with BoltzTraP2's limit on the Fermi function's argument (fd._FD_XMAX) set to 60. For the second set, our script finds the mean squared velocity at each energy in bins of 0.005 meV, on up to eight randomly shifted k-meshes.", "BoltzTraP2 interpolated the bands from 484 k-points that symmetry leaves distinct, and misses further points near the edges by about 1 meV. The crystal's lattice planes lie up to 9.5 Å apart, so each k-point near a band edge was put on a line of 12 across the zone, at right angles to those planes. As a check, the sums were repeated with lines of half as many, and with a Fourier series that is smoother from one line to the next, each time with other random shifts. That changes the given tables of Seebeck coefficients and conductivities by 1% or less, with a coefficient's size taken as at least 86 μV/K and at most 500.", "The highest power factor is sought among the dopings of 10¹⁷ to 10²¹ per cm³ that give the coefficient the carriers' own sign, and leave the Fermi level within 0.5 eV of the gap. At 300, 600 and 900 K it is still rising at one of those limits."]}, "run_times": {"this_property": ["r²SCAN single point, 2 runs (8 atoms): 5 s (48 k-points) and 9 s (210 k-points) on 4 vCPUs (AMD EPYC).", "r²SCAN single point with band energies, 2 runs (8 atoms, 48 k-points): 6 s (bands at 4 k-points) and 9 s (bands at 86 k-points) on 4 vCPUs (AMD EPYC).", "r²SCAN+SOC single point with band energies, 3 runs (8 atoms, 48 k-points): from 9 s (bands at 48 k-points) to 15 s (bands at 109 k-points) on 16 vCPUs (AMD EPYC), summing to 34 s.", "r²SCAN+SOC single point with band energies, 2 runs (8 atoms, 48 k-points, bands at 151 k-points): 90 s to 1.7 min each on 4 vCPUs (Intel Xeon).", "BoltzTraP2, band interpolation and Boltzmann transport, 3 runs (8 atoms, 10 bands): from 10 s to 15 s (both of those: 484 irreducible k-points) on 4 vCPUs (AMD EPYC), summing to 37 s.", "BoltzTraP2, band interpolation and search for valleys (8 atoms, 10 bands, 188 irreducible k-points): 3 s on 4 vCPUs (Intel Xeon).", "Together these used 27 vCPU-minutes."]}}